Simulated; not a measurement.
{"formula": "Pt5Al", "space_group": "C2/m", "property": "Bader charges", "method": {"name": "r²SCAN, with Bader's analysis of the density", "program": "our DFT code", "known_error": "In our tests on over 100 crystals, our DFT code's and VASP's mean charges of an element differed by 0.01 e in the median, and by about 0.3 e at most, in perchlorates, where our DFT code's match a calculation with all the electrons."}, "notes": ["Sites are numbered by element in the order of the structure's list, and are given only where an element's atoms differ by 0.05 e or more.", "A Bader charge is not an oxidation state: in a salt it's usually smaller, and in an alloy it also counts how the atoms share the space.", "Our own script averages the atoms' charges, and gives any maximum of the density on a bond between two like atoms of a non-metal or metalloid to those atoms.", "Electrons between the atoms, as in an electride, count as an atom's unless the density has a maximum there.", "The values leave out spin–orbit coupling."], "caution": "The crystal's structure or ground state is in some doubt; see the notes after the results.", "values": {"mean_charges_e": {"Pt": -0.44, "Al": 2.21}, "charges_of_unlike_sites_e": {"Pt1": -0.25, "Pt2": -0.39, "Pt3": -0.59}, "mean_basin_volumes_Å3": {"Pt": 17.0, "Al": 4.8}}, "structure": {"cell": {"a": 11.873, "b": 2.822, "c": 5.549, "beta": 104.67}, "sites": [["Pt", "2a", 0, 0, 0], ["Pt", "4i", 0.3357, 0, 0.6672], ["Pt", "4i", 0.3438, 0, 0.1821], ["Al", "2c", 0, 0, 0.5]], "relaxed_in": "r²SCAN", "starting_structure": "a calculated one from the Alexandria database"}, "ground_state": {"method": "r²SCAN", "program": "our DFT code", "energy_above_hull_meV_per_atom": 42, "magnetic_order": "none"}, "notes_on_the_results": {"notes": ["The remaining notes are on the crystal's structure and ground state.", "Another structure of this formula, one built by analogy with a form of Pd₅Al, in space group Pnma, lies 33 meV per atom below the crystal."]}, "run_times": {"this_property": ["Our DFT code, r²SCAN single point with Bader charges (6 atoms, 972 k-points): 25 s on 4 vCPUs (Intel Xeon)."]}}